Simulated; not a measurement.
{"fragment": "SiHI2", "formula": "SiHI2", "covered_by": "I*, 8 in the cell, or 5.9 a nm²", "face": "C54-TiSi₂(111)", "about": "Part of a network of reactions for the thermal atomic layer deposition of TiSi2 on itself. The slab was cut from the crystal at rev-vdW-DF2's lattice (a = 4.805, b = 8.267, c = 8.541 Å), and is 6.9 Å thick, with its lowest 42% of atoms held and Si outermost. In rev-vdW-DF2 it had the lowest surface energy of 26 endings of 9 low-index faces that aren't polar, each in its smallest cell, at chemical potentials midway between those of the film's equilibria with its two neighbouring solids. In rev-vdW-DF2's tests of this slab with Cl, CO and an adatom, a finer k-mesh than the energies' moved an energy of adsorption by up to 0.01 eV (1.1%), a wider cell (where the site was the same) by 0.006 eV (0.5%), and more held layers by 0.04 eV (3.5%), where the percentages are of those energies' mean size. The film is taken to be this form of the crystal, though it may grow in another, or be amorphous.", "method": "Plane-wave PAW DFT in our DFT code. rev-vdW-DF2 made the structures and vibrations, from starts that learned potentials proposed, and r²SCAN+rVV10, optB88-vdW and RPBE are single points on those structures. optB88-vdW is close kin to rev-vdW-DF2, so their agreement shows little. RPBE has no dispersion, so it binds large fragments too weakly, to the slab and to each other. A star marks what is adsorbed. Energies are electronic, with no zero-point energy unless they say so. PET-MAD ran with D3 dispersion. The slab is Ti24Si48, with its lowest 30 atoms held, in a cell of 1.36 nm² by 25 Å, with a dipole correction. Its k-mesh is 2×2 shifted for structures and 3×3 for energies, which are extrapolated from a Gaussian smearing of 0.2 eV. Each energy had a search for lower electronic states. rev-vdW-DF2's also tested for a magnet, and the other methods have spin only where it found one. In a bond or a structure the slab's atoms are marked (s) and the layer's (l), and z is from the slab's highest atom under the layer alone. Atoms count as bonded within 1.22 times the sum of their covalent radii plus 0.1 Å, and hollows of different stacking aren't told apart. Wavenumbers are with the slab held still, so by the reduced mass the stretch of a bond to one of its atoms is too low, by up to about half where that atom is much the lighter. The layer is held still too, so the stretch of a heavy atom's bond to one of its light atoms can be several times too low. The layer's copies are spectators, and whatever the equation names is added to them. Every structure has that same count, which stay whole on the slab but are arranged anew, and its energy is taken against the layer alone, as its own search arranged it, which needn't be the lowest way. What is added can squeeze the spectators into the rest of a small cell, which can cost more than on a wide face at this coverage. Only a metal atom that is added, bare or in a complex, may bond to spectators, and not if one of its ligands is their like. Any other bond to one counts as another species, and so as another step. Whether such a layer would form, or last at a process's temperature, isn't tested here.", "the_layer_alone_in_rev-vdW-DF2": {"copies_by_their_bonds": {"I to 1 Si and 1 Ti": 6, "I to 1 Si": 2}}, "known_errors": ["Against 9 binding energies of H, O and small molecules on Ru, Rh and Ir, derived from measurements, the mean absolute error was 0.33 eV (29% of the mean size) in rev-vdW-DF2, 0.49 (43%) in r²SCAN+rVV10, 0.33 (29%) in optB88-vdW and 0.29 (25%) in RPBE. In rev-vdW-DF2, all of them were too strong. RPBE's error is mostly that of NH₃ and two alkanes, which it binds too weakly or not at all. In rev-vdW-DF2, 7 differences between them of over 0.2 eV (0.61 on average) were 25% off, and 100% had the right sign. So rev-vdW-DF2 missed our pass mark (0.2 eV and 25%, with differences under 50% off and 85% right in sign). Trends between faces are barely tested. No measured case had a halogen, a precursor or a large ligand, or was on Mo or a compound.", "That check is of clean faces. Among spectators only two values were checked, water's binding among O on Ru and CO's barrier to burning among O on Rh (with 0.44 of a layer, against the measured 0.5), and the mean absolute error was 0.18 eV (20% of the mean size) in rev-vdW-DF2, 0.33 (37%) in r²SCAN+rVV10, 0.18 (21%) in optB88-vdW and 0.27 (30%) in RPBE. These are too few for a pass.", "A lower arrangement may exist. A fragment that is no step's reactant has seldom had such a start.", "Of 161 random states and tops on covered faces, a search twice as long from another seed found one lower by over 0.1 eV for 29 (18%), by 1.12 eV at most, and only a higher one for 25. It found one for 1 of the 2 that had none.", "In 14 random cases with no spin in the narrower cells, VASP's r²SCAN+rVV10 gave the saddles' heights over their two ends within 0.008 eV of this program's on average (1.0% of their mean size), and 0.04 eV at worst."], "search": "The learned potential PET-MAD relaxed 124 starts, and then 96 changes to the lowest. Some were set aside, as it bonded to a spectator (22 starts); a spectator rose out of contact with the slab (10 starts); one of the slab's atoms left its site (7 starts); it broke up (6 starts); two spectators came within bonding distance (5 starts). Another learned potential relaxed the lowest again. DFT relaxed 4 of the proposed structures.", "reaction": "2 HI(g) + SiH4(g) → SiHI2* + 2.5 H2(g)", "its_energy_eV": {"covered": {"rev-vdW-DF2": -1.68, "r²SCAN+rVV10": -1.54, "optB88-vdW": -1.74, "RPBE": -0.06, "range": "1.68 eV, 134% of their mean size (0.20 eV without RPBE)", "signs": "agree"}, "clean": {"rev-vdW-DF2": -2.48, "r²SCAN+rVV10": -2.45, "optB88-vdW": -2.49, "RPBE": -1.47}}, "rise_from_the_clean_face_eV": {"rev-vdW-DF2": 0.8, "r²SCAN+rVV10": 0.91, "optB88-vdW": 0.75, "RPBE": 1.41, "range": "0.66 eV, 68% of their mean size (0.16 eV without RPBE)", "signs": "agree"}, "in_rev-vdW-DF2": {"bonded": "Si to 1 Si", "bonded_on_the_clean_face": "I to 1 Si; Si to 1 Si and 1 Ti", "bonds_to_the_slab_Å": {"Si2–Si(s)": [2.38]}, "own_bonds_Å": {"I1–Si2": 2.47, "Si2–H3": 1.49, "Si2–I4": 2.5}, "bader_charge_e": -0.11, "bader_charges_e": {"I1": -0.48, "Si2": 1.45, "H3": -0.61, "I4": -0.46}, "work_function_eV": {"the_layer_alone": 4.99, "with_it": 5.08}, "wavenumbers_cm-1": "23 29 38 51 61 95 216 346 358 664 683 2135", "to_the_nearest_spectators_Å": ["Si2–I(l) 3.36", "I1–I(l) 3.70", "I4–I(l) 3.88"], "structure_Å": "I1 0.00 0.00 3.34; Si2 -0.21 2.28 2.41; H3 -1.60 2.70 2.73; I4 1.22 3.75 3.83; Si(s) -0.02 2.34 0.04; I(l) -0.75 5.11 0.70; I(l) 0.99 -3.09 1.56; I(l) 3.19 5.26 0.85"}, "notes_on_the_results": {"doubts": ["SiHI2*, with the layer, moves an atom of the slab by about 1.38 Å, so it doesn't simply lie on the face as that was cut."]}, "run_times": ["a search for a fragment's layers with the learned potential PET-MAD (90 atoms): 1,979 s on 16 vCPUs (AMD EPYC).", "anneals by molecular dynamics, and relaxations with a learned potential, and not DFT (80 atoms): 102 s on one shared H100.", "relaxations with a learned potential, and not DFT, 2 runs (80 to 84 atoms): 1 to 2 s each on one shared H100.", "rev-vdW-DF2 relaxation of a slab in our DFT code, 9 runs (80 to 84 atoms): 59 to 204 s each on 16 vCPUs (AMD EPYC, Intel Xeon).", "rev-vdW-DF2 single point on a slab in our DFT code, with a search for lower electronic states, 4 runs (80 to 84 atoms): 37 to 368 s each on 16 vCPUs (AMD EPYC).", "a search for a fragment's poses with the learned potential PET-MAD (76 atoms): 367 s on 16 vCPUs (AMD EPYC).", "a search for a fragment's poses among spectators with the learned potential PET-MAD (84 atoms): 556 s on 16 vCPUs (AMD EPYC).", "r²SCAN+rVV10 single point on a slab in our DFT code, with a search for lower electronic states, 2 runs (80 to 84 atoms): 123 to 163 s each on 16 vCPUs (AMD EPYC).", "optB88-vdW single point on a slab in our DFT code, with a search for lower electronic states, 2 runs (80 to 84 atoms): 45 to 105 s each on 16 vCPUs (AMD EPYC, Intel Xeon).", "RPBE single point on a slab in our DFT code, with a search for lower electronic states, 2 runs (80 to 84 atoms): 40 to 42 s each on 16 vCPUs (AMD EPYC, Intel Xeon).", "rev-vdW-DF2 force constants of an adsorbate by finite differences in our DFT code (84 atoms): 302 s on 16 vCPUs (AMD EPYC)."]}